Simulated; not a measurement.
{"formula": "Zr5Co2Pd2", "space_group": "Cmce", "property": "relaxed structure and formation energy", "method": {"name": "r²SCAN", "program": "dft", "known_error": "On alloys and other crystals with few anions or none in our tests, it missed measured formation enthalpies by 0.05 eV per atom and volumes by 1.5% on average. Its competing phases and elements may have used any of our builds. Put on one zero, their energies agreed within 0.13 meV per atom in nine of ten, but about one magnetic run in fifty ended in another state."}, "notes": ["A learned potential took the relaxation's first steps, and DFT finished it. No distortion of lower symmetry was looked for, except any that an order of spins or orbitals brings, so the crystal may be unstable against one.", "The hull is built from a list of measured and predicted phases of these elements, in the same method. Most of those were relaxed by a learned potential and then loosely by DFT, which in a few left the potential's cell as it was.", "In our tests the cohesive energies of 22 transition metals missed by 0.4 eV per atom on average, and a compound carries its elements' errors in proportion.", "The states at the Fermi level are averaged over about 0.1 eV.", "A label such as Zr1 counts that element's sites, in the structure's order.", "The formation energy is relative to ω-Zr (lower in r²SCAN than its usual form), ferromagnetic fcc Co (lower in r²SCAN than its usual form) and fcc Pd (ferromagnetic in r²SCAN, unlike the real metal; the moments lower that metal by about 10 meV per Pd atom).", "Our list of phases has no other structure of this formula, so none was compared.", "r²SCAN puts the magnetic metals Cr, Fe and Co too low in energy beside many of their compounds, so one that has been made can seem unstable, most of all where that element is among its competing phases. In our tests, the formation energies of CoSb, Co₂P, Zr₂Co, HfCo₂, FeGe, FeSi and Cr₃Si lay about 0.1 to 0.2 eV per atom above measured ones, but those of Pt's alloys with Cr or Fe (CrPt₃, FePt, FePt₃ and Fe₃Pt) lay about as far below."], "structure": {"cell": {"a": 15.233, "b": 6.526, "c": 6.665}, "sites": [["Zr", "4a", 0, 0, 0], ["Zr", "16g", 0.1307, 0.1789, 0.3185], ["Co", "8f", 0, 0.1286, 0.6327], ["Pd", "8d", 0.2197, 0, 0]], "relaxed_in": "r²SCAN", "before_relaxation": {"source": "a calculated one from the Alexandria database", "space_group": "Cmce", "cell": {"a": 15.277, "b": 6.605, "c": 6.678}, "sites": [["Zr", "4a", 0, 0, 0], ["Zr", "16g", 0.1302, 0.1793, 0.3193], ["Co", "8f", 0, 0.1292, 0.6307], ["Pd", "8d", 0.2196, 0, 0]]}}, "values": {"formation_energy_eV_per_atom": -0.347, "energy_above_hull_meV_per_atom": 108, "cohesive_energy_eV_per_atom": 5.47, "band_gap_eV": 0.0, "states_at_fermi_level_per_eV_per_atom": 0.73, "unenhanced_sommerfeld_coefficient_mJ_per_K2_per_mol_of_atoms": 1.71, "density_g_per_cm3": 7.89, "volume_Å3_per_atom": 18.4, "magnetic_order": "none", "dimensions_of_bonding": 3, "is_polar": false, "nearest_neighbours_Å": {"Co–Co": 2.44, "Zr–Co": 2.58, "Zr–Pd": 2.77}, "neighbours": {"Zr1": "4 Co (2 at 2.58 and 2 at 2.59 Å), 8 Zr (4 at 3.13 and 4 at 3.14 Å) and 2 Pd at 3.35 Å", "Zr2": "3 Co (1 at 2.66, 1 at 2.85 and 1 at 2.91 Å), 3 Pd (1 at 2.77, 1 at 2.78 and 1 at 2.83 Å) and 8 Zr at 3.13 to 3.75 Å", "Co": "1 Co at 2.44 Å and 8 Zr at 2.58 to 2.91 Å", "Pd": "7 Zr (6 at 2.77 to 2.83 and 1 at 3.35 Å) and 4 Pd (2 at 3.39 and 2 at 3.46 Å)"}, "lowest_mixture_of_other_formulas": [{"formula": "ZrCo", "space_group": "Pm-3m", "share_of_atoms": 0.444, "formation_energy_eV_per_atom": -0.318, "structure_is_from": "the Materials Project"}, {"formula": "Zr2Pd", "space_group": "I4/mmm", "share_of_atoms": 0.333, "formation_energy_eV_per_atom": -0.49, "structure_is_from": "the Materials Project"}, {"formula": "ZrPd", "space_group": "Cmcm", "share_of_atoms": 0.222, "formation_energy_eV_per_atom": -0.68, "structure_is_from": "the Materials Project"}], "energy_above_that_mixture_meV_per_atom": 108}, "notes_on_the_results": {"notes": ["No lower state came from starting with parallel or opposed spins."]}, "run_times": {"relaxation_and_ground_state": ["The learned potential PET-OMat, first guess at the structure, which DFT may not use (18 atoms): 7 s on 4 vCPUs (AMD EPYC).", "r²SCAN single point, 2 runs (18 atoms): 29 s (144 k-points, light settings) and 31 s (36 k-points, spin-polarised) on 4 vCPUs (Intel Xeon).", "r²SCAN single point, 9 runs: from 11 s (18 atoms, 144 k-points, spin-polarised, light settings) to 2.4 min (36 atoms, 72 k-points, spin-polarised, light settings) on 16 vCPUs, summing to 8.6 min.", "r²SCAN relaxation (18 atoms, 120 k-points, 7 steps): 19 s on 16 vCPUs (Intel Xeon).", "r²SCAN single point with band energies (18 atoms, 144 k-points, bands at 133 k-points): 56 s on 16 vCPUs (Intel Xeon).", "Together these used 2.7 vCPU-hours."]}}